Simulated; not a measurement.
{"formula": "Bi3In5S12", "space_group": "C2/m", "property": "point defect", "of": {"defect": "N on S's site", "site": ["S", "4i", 0.1931, 0, 0.3483]}, "method": {"name": "r²SCAN supercell at one k-point, searched from several starting structures in PBEsol, corrected for its size, and set against HSE06's band edges", "program": "VASP 6.6.1, with our DFT code for the band edges and the permittivity, and pydefect 0.10.1 for the correction", "known_error": "Twenty-four acceptors' levels were 0.26 eV from measured ones on average, and mostly too deep; formation energies were 0.5 eV off for Schottky and Frenkel pairs, nearly all in halides, and a like calculation of neutral oxygen vacancies was 0.8 eV off."}, "notes": ["Charges from +3 to −1 were calculated, in a supercell of 120 atoms whose images lie 11.7 Å apart. There, at one mean-value k-point, away from Γ, VASP relaxed 20 defect structures with PBEsol, and then, with r²SCAN, the best at each charge that the defect held. A relaxation stops, often at its first step in the second functional, once it is predicted to gain under 4 meV more in the first or 8 meV in the second, and that gain is counted. One that runs out of steps may have up to 50 meV left. The size correction (after Kumagai and Oba) uses a static permittivity of 28 to 63 by axis. Of three sites it is on the one that is lowest at a charge of −1, by 0.08 and 0.49 eV in PBEsol. Its other charges were started only there, and on another site its levels may differ. Of the 24 sites that S has, only three were calculated.", "N₂ is taken as no richer than at 1000 K and 1 bar, and all else is at 0 K.", "The remaining notes are on the crystal's structure and ground state.", "With spin–orbit coupling a gap in r²SCAN is usually too narrow, so it needn't be nearer the real one than the gap without."], "caution": "Some of these results are doubtful; see the notes after them.", "values": {"host_band_gap_eV": 2.09, "stable_charges": [3, 2, -1], "further_charges_may_be_stable": true, "transition_levels": [{"charges": "+3/+2", "above_valence_band_eV": 0.77, "below_conduction_band_eV": 1.32}, {"charges": "+2/-1", "above_valence_band_eV": 0.78, "below_conduction_band_eV": 1.32}], "formation_energy_with_fermi_level_at_valence_band_top_eV": {"+3": 0.71, "+2": 1.49, "+1": 2.28, "0": 3.25, "-1": 3.81}, "formation_energy_with_fermi_level_in_mid_gap_eV": 2.76, "growth_for_these_energies": {"favours_the_defect": "most", "chemical_potentials_from_elements_at_0_K_eV": {"N": -1.03, "S": -0.73}, "in_equilibrium_with": ["the phases into which the crystal would decompose, in its place", "elemental Bi", "N₂ gas at 1000 K and 1 bar", "solid In₂S₃ from the Materials Project", "solid BiInS₃ (structure by analogy)"]}, "unpaired_electrons": {"+3": 0, "+2": 1, "-1": 0}, "capture_of_a_carrier": {"charge_before": 0, "captures": "electron", "zero_phonon_line_eV": 1.54, "relaxation_energy_eV": 0.66, "mean_phonon_energy_meV": 23, "huang_rhys_factor": 28.9, "classical_barrier_to_nonradiative_capture_eV": 0.29, "emission_peak_if_radiative_eV": 0.88, "emission_width_at_300_K_eV": 0.45}}, "structure": {"cell": {"a": 33.42, "b": 3.893, "c": 14.465, "beta": 90.37}, "sites": [["Bi", "4i", 0.1344, 0, 0.4855], ["Bi", "4i", 0.3228, 0, 0.7698], ["Bi", "4i", 0.447, 0, 0.2903], ["In", "2a", 0, 0, 0], ["In", "2c", 0, 0, 0.5], ["In", "4i", 0.0699, 0, 0.22], ["In", "4i", 0.2179, 0, 0.9161], ["In", "4i", 0.3264, 0, 0.2799], ["In", "4i", 0.4022, 0, 0.0058], ["S", "4i", 0.0057, 0, 0.3186], ["S", "4i", 0.0621, 0, 0.9013], ["S", "4i", 0.1144, 0, 0.6816], ["S", "4i", 0.1251, 0, 0.1028], ["S", "4i", 0.1931, 0, 0.3483], ["S", "4i", 0.2217, 0, 0.7372], ["S", "4i", 0.2277, 0, 0.0902], ["S", "4i", 0.3185, 0, 0.459], ["S", "4i", 0.3376, 0, 0.1016], ["S", "4i", 0.397, 0, 0.6897], ["S", "4i", 0.4473, 0, 0.473], ["S", "4i", 0.4661, 0, 0.8947]], "relaxed_in": "r²SCAN", "starting_structure": "a calculated one from the Materials Project"}, "ground_state": {"method": "r²SCAN", "program": "our DFT code", "energy_above_hull_meV_per_atom": 10, "magnetic_order": "none"}, "notes_on_the_results": {"notes": ["Aligned by the mean electrostatic potential, HSE06's valence-band top lies 0.33 eV below r²SCAN's, and its conduction-band bottom 0.12 eV above r²SCAN's, whose gap is 1.65 eV with the supercell's settings. These values leave out spin–orbit coupling, which narrows the ground state's gap by 0.12 eV. Unless it is said below, a deep level stays put while those edges move, so its depth changes by that edge's shift.", "The level (+2/−1) takes more than one electron at once (negative U), and there the charge +1 lies 0.02 eV higher and 0 lies 0.22 eV higher.", "At a charge of −1, it has 3 Bi at 2.21 Å, where S had 3 Bi at 2.64 to 2.80 Å, and lies 0.4 Å off the site. At a charge of +2, with one unpaired electron and 60% of the atoms' spin on one N, it has 1 S at 1.64 Å and 2 Bi at 2.32 to 2.49 Å, where S had 3 Bi at 2.64 to 2.80 Å (of which 1 Bi is now 4.27 Å away), and lies 1.3 Å off the site. At a charge of +3, it has 2 S at 1.75 Å and 1 Bi at 2.43 Å, where S had 3 Bi at 2.64 to 2.80 Å (of which 2 Bi are now 3.07 to 4.11 Å away), and lies 2.0 Å off the site, and one S atom has moved 1.5 Å towards the defect's site.", "These energies put the crystal 10 meV per atom above its competing phases of other formulas, which is within the functional's error, so it is taken as level with them, which narrows the chemical potentials' range or fixes them.", "At a charge of 0 the defect can capture an electron from the conduction-band bottom, which frees 1.54 eV. The atoms then move, by 4.3 amu^½ Å in mass-weighted distance, and give 0.66 eV to phonons, so the emission peaks at 0.88 eV. Of that relaxation, 0.12 eV is the correction for the cell's size, mostly for the ions' polarisation beyond it. The motion and its forces are only those within the cell. By the forces that set off that motion, the phonons' mean energy is 23 meV, and so the Huang–Rhys factor is 29. That makes the band 0.29 eV wide at half its height in the cold, and 0.45 eV at 300 K. The two states' parabolas cross 0.29 eV up, which is the classical barrier to capture without light. Any error in HSE06's gap passes into these energies. This capture is at the level (0/−1), 0.56 eV above the valence-band top and 1.54 eV below the conduction-band bottom. That isn't among the levels above, since the state at a charge of 0 misses being stable by 0.22 eV where it comes nearest. In that state, with one unpaired electron and 74% of the atoms' spin on one N, it has 3 Bi at 2.34 Å, where S had 3 Bi at 2.64 to 2.80 Å, and lies 0.5 Å off the site. Stiff modes rule the phonons' mean energy, so the Huang–Rhys factor is a lower bound. In our tests in GaN, this method's emission peaks were 0.15 to 0.9 eV too low.", "At a charge of +3 it has moved so far that it is really an interstitial beside a vacancy. Only the nearest neighbours are listed, so longer bonds may be left out.", "The remaining notes are on the crystal's structure and ground state.", "The crystal's relaxation began in space group P1 with 40 atoms in the primitive cell, and ended within 0.03 Å of the higher symmetry of space group C2/m.", "The ground state's band edges weren't searched for again with spin–orbit coupling, so its gap with that may be too wide.", "Spin–orbit coupling narrows the gap in r²SCAN little, if at all. In our tests on such compounds of Pb, Bi or Po, that gap was typically 20 to 30% narrower than HSE06's, which may itself be too wide."]}, "run_times": {"this_property": ["Our DFT code, r²SCAN single point, 2 runs (40 atoms): 12 s (10 k-points) and 76 s (48 k-points) on 16 vCPUs (Intel Xeon).", "Our DFT code, HSE06 single point with band energies (40 atoms, 6 k-points, bands at 4 k-points): 5.5 min on 32 vCPUs (Intel Xeon).", "Our DFT code, r²SCAN single point with band energies (40 atoms, 20 k-points, bands at 4 k-points): 17 s on 16 vCPUs (AMD EPYC).", "Our DFT code, r²SCAN DFPT Γ-point phonons, permittivity and Born charges with their ground state (40 atoms, 20 k-points, further k-points of its own for the field's response): 21 min on 16 vCPUs (Intel Xeon).", "Our DFT code, r²SCAN DFPT Γ-point phonons with their ground state (40 atoms, 64 k-points): 74 min on 16 vCPUs (Intel Xeon).", "pydefect, finite-size charge corrections, 32 runs: 2 to 10 s each on 4 vCPUs, summing to 1.9 min.", "Its runs, timed or not, include those on the perfect crystal, and any on an element, but not those behind its hull of competing phases."]}}